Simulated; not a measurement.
{"formula": "CuInBr4", "space_group": "P-42c", "property": "relaxed structure and formation energy", "method": {"name": "r²SCAN+rVV10", "program": "dft"}, "notes": ["A learned potential took the relaxation's first steps, and DFT finished it. No distortion of lower symmetry was looked for, except any that an order of spins or orbitals brings, so the crystal may be unstable against one.", "The hull is built from a list of measured and predicted phases of these elements, in the same method. Most of those were relaxed by a learned potential and then loosely by DFT, which in a few left the potential's cell as it was.", "In our tests the cohesive energies of 22 transition metals missed by 0.4 eV per atom on average, and a compound carries its elements' errors in proportion.", "The formation energy is relative to fcc Cu, fcc In and solid Br₂.", "Our list of phases has no other structure of this formula, so none was compared.", "r²SCAN binds monovalent Cu in halides too weakly against divalent Cu and the metal, by 0.3 to 0.5 eV for each Cu atom in our tests against measurement. So it makes the real CuCl, CuBr and CuI unstable, and halides with less Cu too stable.", "r²SCAN+rVV10 puts Cu's and Ag's filled d levels too high, so such a compound's gap is typically 1 to 2 eV too narrow, and can close."], "structure": {"cell": {"a": 5.632, "c": 11.194}, "sites": [["Cu", "2e", 0, 0, 0], ["In", "2b", 0.5, 0, 0.25], ["Br", "8n", 0.2654, 0.2433, 0.62]], "relaxed_in": "r²SCAN+rVV10", "before_relaxation": {"source": "a calculated one, made by putting other elements into a structure from the Materials Project or the Crystallography Open Database and relaxing it with the learned potential PET-OMat", "space_group": "P-42c", "cell": {"a": 6.049, "c": 11.19}, "sites": [["Cu", "2e", 0, 0, 0], ["In", "2b", 0.5, 0, 0.25], ["Br", "8n", 0.2403, 0.2492, 0.6172]]}}, "values": {"formation_energy_eV_per_atom": -0.745, "energy_above_hull_meV_per_atom": 44, "cohesive_energy_eV_per_atom": 2.86, "band_gap_eV": 1.36, "gap_is_direct": true, "least_direct_gap_eV": 1.36, "density_g_per_cm3": 4.66, "volume_Å3_per_atom": 29.59, "magnetic_order": "none", "dimensions_of_bonding": 3, "is_polar": false, "nearest_neighbours_Å": {"Cu–Br": 2.43, "In–Br": 2.54}, "neighbours": {"Cu": "4 Br at 2.43 Å [CuBr₄ tetrahedron]", "In": "4 Br at 2.54 Å [InBr₄ tetrahedron]", "Br": "1 Cu at 2.43 Å and 1 In at 2.54 Å (Cu–Br–In 106°)"}, "shortest_distances_of_other_pairs_Å": {"Cu–In": 3.97}, "lowest_mixture_of_other_formulas": [{"formula": "InBr3", "space_group": "C2/m", "share_of_atoms": 0.667, "formation_energy_eV_per_atom": -1.007, "structure_is_from": "the Materials Project"}, {"formula": "Cu3Br4", "space_group": "P-43m", "share_of_atoms": 0.292, "formation_energy_eV_per_atom": -0.405, "structure_is_from": "OQMD"}, {"formula": "Cu", "share_of_atoms": 0.042}], "energy_above_that_mixture_meV_per_atom": 44}, "notes_on_the_results": {"notes": ["Through its 4 Br, Cu shares corners with 4 In. Through its 4 Br, In shares corners with 4 Cu.", "No moments survive from a start with parallel spins.", "The band gap is direct, at Γ."], "on_the_method": {"known_error": "On compounds with a large volume per atom in our tests, it missed measured formation enthalpies by 0.06 eV per atom and volumes by 1.7% on average. Its competing phases and elements may have used any of our builds. Put on one zero, their energies agreed within 0.13 meV per atom in nine of ten, but about one magnetic run in fifty ended in another state."}}, "run_times": {"relaxation_and_ground_state": ["The learned potential PET-MAD, first guess at the structure, which DFT may not use (12 atoms): 12 s on 4 vCPUs (AMD EPYC).", "r²SCAN+rVV10 single point, 2 runs (12 atoms): 17 s (128 k-points) and 18 s (32 k-points, spin-polarised) on 4 vCPUs (Intel Xeon).", "r²SCAN+rVV10 relaxation (12 atoms, 32 k-points, 6 steps): 24 s on 4 vCPUs (Intel Xeon).", "r²SCAN+rVV10 single point with band energies, 2 runs (12 atoms, 32 k-points): 12 s (bands at 3 k-points) and 21 s (bands at 26 k-points) on 4 vCPUs (Intel Xeon).", "Together these used 6.9 vCPU-minutes."]}}